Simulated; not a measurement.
{"material": "amorphous Be₀.₇Hf₀.₃O₁.₃ on 4H-SiC", "family": "amorphous insulators on GaN and silicon carbide", "design": {"channel": "4H-SiC", "host": "Be", "guest": "Hf", "share": 0.3, "nitrogen": 0}, "what": "band alignment of amorphous Be₀.₇Hf₀.₃O₁.₃ on 4H-SiC(0001)", "method": "The line-up is the mean of 10 stacks in r²SCAN, and the insulator's edges are the median of 6 vibrating cells in dielectric-dependent PBE0. All were quenched with the learned potential PET-MAD. The channel's edges are HSE06's, with spin–orbit coupling. The code is our DFT code, but for the channel's lattice and spin–orbit shift and the permittivity, which are VASP's. The interfaces are abrupt, with no interlayer. A stack has a gap if r²SCAN gives it over 0.3 eV at its one k-point. The others are averaged in, and the barriers are unsound if they are the majority. The optical permittivity is from r²SCAN in VASP.", "check_against_measurements": {"summary": "Barriers for holes were compared with 18 photoemission values from three groups, mostly of simple oxides on GaN. A change of insulator within one group's values was 0.63 eV off, against 1.03 eV for predicting no change, but among the metal oxides alone it was hardly better than predicting no change. Barriers for electrons failed the same check (1.6 eV off, no better than no change), and oxynitrides, the interface's own dipole and the other properties are unchecked.", "properties": {"barrier for holes": {"bar": "missed, with an error in a change of 0.63 eV, where 0.5 was allowed and predicting no change gives 1.03", "least_change_taken_as_resolved": "0.65 eV"}}, "failed": {"barrier for electrons": "an error in a change of 1.63 eV, against a bar of 0.50 and 1.60 for predicting no change"}}, "known_limit": "Against 12 measured cases on GaN and SiC, ten of this method's conduction edges were within about 0.8 eV, as often high as low. MgO's was about 3 eV too low, and that of an oxide of Al and Ti 1.5 eV too high. So a change in the barrier for electrons between insulators was no better than predicting none.", "caveats": ["By our own rule, a cell is partly crystallised if its cations' strongest Bragg peak is over half a perfect crystal's. Glassy ones have 0.15 to 0.4 of it, and some lie between.", "The hybrid's gaps of these glasses can miss those of real films by about 2 eV either way. Silica's is 9.9 eV against a measured 8.9 (Afanas'ev and Stesmans, 2000), and MgO's barriers on GaN are 2.3 eV for holes and 0.1 for electrons, against a measured 1.2 and 2.8 (Supardan and colleagues, 2019)."], "percent_of_stacks_with_a_gap": 100.0, "channel_gap_ev": 3.137, "values": {"electron_barrier_ev": 1.304, "hole_barrier_ev": 2.67, "insulator_gap_ev": 7.111, "density_g_cm3": 5.58, "optical_permittivity": 3.294}, "standard_errors_of_sampling": {"electron_barrier_ev": 0.096, "hole_barrier_ev": 0.098, "insulator_gap_ev": 0.087, "density_g_cm3": 0.08, "optical_permittivity": 0.04}, "partly_crystallised_but_counted_with_the_rest": {"stacks": "0 of 10", "cells_of_the_glass": "0 of 6"}, "definitions": "The barrier for holes is the channel's valence edge less the insulator's, and that for electrons is the insulator's conduction edge less the channel's. By our own rule, the glass's valence edge passes over one filled level for every 20 anions, which in oxides usually puts it 0.2 to 0.7 eV under the highest, and with nitrogen can put it further. Its conduction edge passes over up to as many empty levels that are spread over fewer than ten atoms.", "run_times": ["r²SCAN and HSE06 on the channel's crystal in our DFT code (8 atoms): 8 s on 16 vCPUs (Intel Xeon).", "melt, quench and vibrations of the glass with PET-MAD, 6 runs (124 atoms): 1,548 to 3,564 s each on 4 vCPUs (AMD EPYC, Intel Xeon).", "r²SCAN relaxation of the glass in our DFT code, 6 runs (124 atoms): 141 to 421 s each on 16 vCPUs (AMD EPYC, Intel Xeon).", "levels of the glass in our DFT code, once with HSE06 and twice with dielectric-dependent PBE0, 6 runs (124 atoms): 295 to 444 s each on 16 vCPUs (AMD EPYC).", "melt and quench of the insulator on the channel with PET-MAD, 10 runs (295 atoms): 850 to 1,586 s each on 16 vCPUs (AMD EPYC, Intel Xeon).", "r²SCAN relaxation of the stack in our DFT code, 10 runs (391 atoms): 220 to 431 s each on 16 vCPUs (AMD EPYC, Intel Xeon)."]}